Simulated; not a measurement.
{"formula": "Sn3N4", "space_group": "Fd-3m", "property": "refractive index and optical absorption", "method": {"name": "r²SCAN by independent particles, moved to HSE06's gap, without excitons, local fields, phonons or spin–orbit coupling", "program": "dft", "known_error": "In our tests on 54 crystals with direct gaps over 1.2 eV, it missed the refractive index measured below the gap by 3% on average, while Abbe numbers were about a quarter too high, and absorption near the edge was often only half the measured."}, "notes": ["The onsets share the error of HSE06's gap. In our tests on 150 semiconductors to which it gave 1 to 4 eV, HSE06 missed the measured gap by 0.3 eV on average, and was up to about 1 eV too narrow in ionic ones."], "caution": "Some of these results are doubtful; see the notes after them.", "values": {"refractive_index_at_long_wavelengths": 2.54, "electronic_permittivity": 6.44, "refractive_index_at_589_nm": 2.75, "abbe_number": null, "onset_of_direct_absorption_at_1_per_μm_eV": 2.26, "onset_above_band_gap_eV": 0.62, "onset_of_direct_absorption_at_10_per_μm_eV": 3.25, "direct_absorption_at_589_nm_per_μm": 0.31, "efficiency_of_an_ideal_solar_cell_0.5_μm_thick_by_direct_absorption_percent": 13.8}, "structure": {"origin_choice": 2, "cell": {"a": 9.037}, "sites": [["Sn", "8a", 0.125, 0.125, 0.125], ["Sn", "16d", 0.5, 0.5, 0.5], ["N", "32e", 0.259, 0.259, 0.259]], "relaxed_in": "r²SCAN", "starting_structure": "a calculated one from the Materials Project"}, "measured": ["The measured optical gap is 1.6 eV, at an unstated temperature, from the onset of optical absorption, on a polycrystalline film, taken here to be of the form with space group Fd-3m (Caskey et al., Journal of Materials Chemistry C, 2015).", "Another published value of the optical gap is about 1.3 eV, at room temperature, from the onset of absorption, on a nanocrystalline powder, taken here to be of the form with space group Fd-3m (Kearney et al., Angewandte Chemie International Edition, 2018).", "A measured optical gap includes the effect of vibrations, which usually narrow it, by as much as 1 eV in the widest gaps. The exciton's binding lowers it too, and only some calculations include that. It can lie above a calculated one where the gap is indirect or forbidden, or where it is read from a Tauc plot, which depends on the kind of transition that is assumed."], "ground_state": {"method": "r²SCAN", "program": "dft", "energy_above_hull_meV_per_atom": 89, "magnetic_order": "none"}, "notes_on_the_results": {"notes": ["Every transition is moved up by 0.72 eV, which makes the least direct gap 1.64 eV, as in HSE06. That is also its band gap, to within 0.02 eV.", "The transition across r²SCAN's least direct gap, at Γ, is forbidden or nearly so: its Kane energy 2|p|²/m is under 0.01 eV. The first transition at that point whose mean Kane energy is 1 eV or more lies 0.62 eV higher.", "Direct absorption that is under 1 per μm, but can still matter in a thick piece, begins at the least direct gap of 1.64 eV.", "Up to 9 eV, the mean ε₂, smoothed, has peaks of 5.0 at 4.8 eV and 11 at 7.4 eV.", "Light of 589 nm lies above the direct gap, so the index there is the real part of a complex one, which we haven't tested and which can change fast with the wavelength. The index rises by 0.1377 from 656 to 486 nm, for an Abbe number of 12.7, which doesn't count, since the crystal absorbs at or near those wavelengths.", "Sunlight (AM1.5G) offers 24.5 mA/cm² above the band gap of 1.64 eV, of which a film 500 nm thick on a mirror, with no reflection at its front, absorbs 11.4. With only the radiative loss of a perfect absorber with that gap, a film's efficiency would be 13.8%.", "The remaining notes are on the crystal's structure and ground state.", "At its size, the gap in r²SCAN is typically 20 to 40% too narrow, by our tests, and can be under half the real one."]}, "run_times": {"this_property": ["HSE06 single point with band energies (14 atoms, 5×5×5 k-mesh, bands at 4 k-points): 27 s on 16 vCPUs (AMD EPYC).", "r²SCAN single point with independent-particle optics, 2 runs (14 atoms, 6×6×6 k-mesh): 9 s (1 k-point for the optics, 19 empty bands) and 57 s (41 empty bands) on 4 vCPUs (AMD EPYC).", "Together these used 12 vCPU-minutes."]}}